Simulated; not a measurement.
{"formula": "SrNdCuS3", "space_group": "Pnma", "property": "relaxed structure and formation energy", "method": {"name": "r²SCAN", "program": "our DFT code", "known_error": "On compounds of trivalent lanthanides with 4f in the core in our tests, it missed measured volumes by 1.5% and five formation enthalpies by 0.1 eV per atom on average. Its competing phases and elements may have used any of our builds. Put on one zero, their energies agreed within 0.13 meV per atom in nine of ten, but about one magnetic run in fifty ended in another state."}, "notes": ["A learned potential took the relaxation's first steps, and DFT finished it. No distortion of lower symmetry was looked for, except any that an order of spins or orbitals brings, so the crystal may be unstable against one.", "The hull is built from a list of measured and predicted phases of these elements, in the same method. Most of those were relaxed by a learned potential and then loosely by DFT, which in a few left the potential's cell as it was.", "A label such as S1 counts that element's sites, in the structure's order.", "Nd is calculated as trivalent, with its 4f electrons held in the core, so their moment and levels are left out. Its PAW file is pslibrary's, regenerated with an added f projector that was set by agreement with VASP.", "Holding 4f in the core leaves false steps in formation energy from one lanthanide to the next. The energy above the hull mostly cancels these steps. A frozen 4f shell overstates the lanthanides' contraction. In our r²SCAN tests against measured cells, insulators' volumes were typically 2% too large with Pr or Nd and 1 to 2% too small with Dy to Tm, against 0.5% too large with Y, La or Lu.", "r²SCAN puts Cu's and Ag's filled d levels too high, so such a compound's gap is typically 0.6 to 1.1 eV too narrow, and can close."], "caution": "Some of these results are doubtful; see the notes after them.", "values": {"formation_energy_eV_per_atom": -1.918, "energy_above_hull_meV_per_atom": 0, "band_gap_eV": 1.42, "gap_is_direct": true, "least_direct_gap_eV": 1.42, "density_g_per_cm3": 4.71, "volume_Å3_per_atom": 23.02, "magnetic_order_without_4f_moments": "none", "dimensions_of_bonding": 3, "is_polar": false, "nearest_neighbours_Å": {"Cu–S": 2.33, "Nd–S": 2.8, "Sr–S": 3.03}, "neighbours": {"Sr": "7 S at 3.03 to 3.15 Å", "Nd": "6 S (2 at 2.80, 2 at 2.85 and 2 at 2.86 Å) and 4 Cu (2 at 3.35 and 2 at 3.38 Å) [NdS₆ octahedron, angles 86 to 101°]", "Cu": "4 S (2 at 2.33 and 2 at 2.41 Å) and 4 Nd (2 at 3.35 and 2 at 3.38 Å) [CuS₄ tetrahedron, angles 103 to 113°]", "S1": "1 Cu at 2.33 Å, 2 Nd at 2.80 Å and 2 Sr at 3.09 Å", "S2": "2 Cu at 2.41 Å (113° apart), 2 Nd at 2.85 Å and 2 Sr at 3.03 Å", "S3": "1 Cu at 2.33 Å, 2 Nd at 2.86 Å and 3 Sr (2 at 3.08 and 1 at 3.15 Å)"}, "shortest_distances_of_other_pairs_Å": {"Sr–Cu": 3.56}, "lowest_mixture_of_other_formulas": [{"formula": "NdCuS2", "space_group": "P2_1/c", "share_of_atoms": 0.667, "formation_energy_eV_per_atom": -1.612, "structure_is_from": "the Materials Project"}, {"formula": "SrS", "space_group": "Fm-3m", "share_of_atoms": 0.333, "formation_energy_eV_per_atom": -2.464, "structure_is_from": "the Materials Project"}], "energy_above_that_mixture_meV_per_atom": -22}, "measured": ["Measured: band gap 1.94 eV (powder, diffuse reflectance)."], "structure": {"cell": {"a": 10.662, "b": 4.006, "c": 12.937}, "sites": [["Sr", "4c", 0.2089, 0.25, 0.0036], ["Nd", "4c", 0.4819, 0.25, 0.769], ["Cu", "4c", 0.2695, 0.25, 0.2772], ["S", "4c", 0.1098, 0.25, 0.3996], ["S", "4c", 0.2399, 0.25, 0.6745], ["S", "4c", 0.4502, 0.25, 0.379]], "relaxed_in": "r²SCAN", "before_relaxation": {"source": "a calculated one from the Materials Project", "space_group": "Pnma", "cell": {"a": 10.676, "b": 4.021, "c": 12.994}, "sites": [["Sr", "4c", 0.212, 0.25, 0.0028], ["Nd", "4c", 0.4829, 0.25, 0.7673], ["Cu", "4c", 0.2671, 0.25, 0.278], ["S", "4c", 0.1058, 0.25, 0.399], ["S", "4c", 0.241, 0.25, 0.6741], ["S", "4c", 0.4482, 0.25, 0.38]]}}, "notes_on_the_results": {"notes": ["Through its 7 S, Sr shares faces with 2 Sr, edges with 2 Sr, 4 Nd and 3 Cu, and corners with 6 Nd and 3 Cu. Through its 6 S, Nd shares edges with 4 Sr, 2 Nd and 4 Cu, and corners with 6 Sr and 2 Nd (Nd–S–Nd 140°). Through its 4 S, Cu shares edges with 3 Sr and 4 Nd, and corners with 3 Sr and 2 Cu (Cu–S–Cu 113°).", "The formation energy is relative to fcc Sr (ferromagnetic in r²SCAN, unlike the real metal; the moments lower that metal by about 8 meV per Sr atom), double hcp Nd, fcc Cu and orthorhombic S₈.", "Learned potentials relaxed some other structures of this formula and put them higher, and DFT didn't calculate them, so one may still be lower. The nearest is in space group Cmcm, and is estimated to lie about 10 meV per atom higher.", "The relaxed crystal is itself among the listed phases, one from the Materials Project, and the Materials Project or the COD lists a sample in its space group.", "No moments survive from a start with parallel spins.", "The band gap is direct, at Γ."]}, "run_times": {"relaxation_and_ground_state": ["The learned potential PET-OMat, first guess at the structure, which DFT may not use (24 atoms): 8 s on 4 vCPUs (Intel Xeon).", "Our DFT code, r²SCAN single point (24 atoms, 20 k-points, spin-polarised): 39 s on 4 vCPUs (AMD EPYC).", "Our DFT code, r²SCAN single point (24 atoms, 84 k-points): 16 s on 16 vCPUs (AMD EPYC).", "Our DFT code, r²SCAN relaxation (24 atoms, 20 k-points, 6 steps): 18 s on 16 vCPUs (AMD EPYC).", "Our DFT code, r²SCAN single point with band energies (24 atoms, 20 k-points, bands at 42 k-points): 20 s on 16 vCPUs (AMD EPYC).", "Our DFT code, r²SCAN single point with band energies (24 atoms, 20 k-points, bands at 4 k-points): 20 s on 4 vCPUs (AMD EPYC).", "Together these used 19 vCPU-minutes."]}}